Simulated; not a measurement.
{"material": "MoTeSe on Mo₀.₅W₀.₅Te₂", "family": "stacked monolayers of transition-metal dichalcogenides", "design": {"first": "Mo0.5W0.5Te2", "second": "MoTeSe"}, "what": "The band offsets of one monolayer on another. The barrier for an electron is the second sheet's conduction edge less the first's, and for a hole the first's valence edge less the second's. Where a sheet's two faces are of different elements, the one named last faces the other sheet. A polar sheet's free structure may be given either way up. No sheet's stability was tested. Structures are Cartesian, in Å.", "method": "Each free sheet is relaxed in r²SCAN+rVV10 within its structure type, after a rough relaxation in PBEsol. Its band edges against the vacuum are HSE06's, with r²SCAN's shift by spin–orbit coupling. A slightly strained common cell, relaxed in r²SCAN+rVV10, adds the dipole that joining makes. It stands for a twisted or incommensurate stack, on which the spacing and binding depend. The sheets' mixing of states and screening of each other are left out, as are excitons, and an alloy is one ordered cell. All is in VASP, without spin polarisation.", "check_against_measurements": {"summary": "Five measured barriers for electrons, all between dichalcogenides of Mo, W or Pt, were missed by 0.07 eV on average, and the difference between two that share a sheet by 0.13 eV, against 0.29 for predicting no change. Three are differences of excitons' energies that neglect their binding, so are probably too small (Baranowski 2017, Catanzaro 2023, Zhao 2024), one is converted from a valence offset (Li 2021, with Goryca 2019's gaps), and the only one from tunnelling spectra was missed by 0.26 eV (Zhang 2025). No polar sheet, no sheet of Zr, Hf or Pd, and no gap or binding energy was checked.", "properties": {"barrier for electrons": {"bar": "missed, with only five measured junctions and four independent changes, where it asks for six of each (their error in a change was 0.13 eV, against 0.29 for predicting none)", "least_change_taken_as_resolved": "0.3 eV"}}, "failed": {"barrier for holes": "an error in a change of 1.12 eV, against a bar of 0.35 and 1.07 for predicting no change, mostly through three doubtful measurements among nine"}}, "warnings": ["The telluride alloy is in its prismatic form. Grown crystals with over about 8% of W are distorted semimetals instead (Rhodes et al., arXiv:1610.02480)."], "first": {"name": "Mo0.5W0.5Te2", "formula": "MoWTe4", "structure_type": "trigonal prisms, with the metals ordered in a 2×2 cell", "edges_against_the_facing_vacuum_eV": {"r2SCAN": {"valence": -4.936, "conduction": -3.776}, "HSE06": {"valence": -5.115, "conduction": -3.632}, "HSE06_with_spin_orbit_shift": {"valence": -4.917, "conduction": -3.631}}, "edges_in_this_cell's_zone": ["K", "K"], "gap_eV": 1.286, "least_direct_gap_eV": 1.286, "vacuum_rise_from_far_to_facing_side_eV": 0.0, "before_relaxing": {"symbols": ["Te", "Mo", "Te", "Te", "Mo", "Te", "Te", "W", "Te", "Te", "W", "Te"], "cell": [[7.1788, 0.0, 0.0], [-3.5894, 6.217023, 0.0], [0.0, 0.0, 17.58497]], "positions": [[0.0, 2.072341, 7.0], [0.0, 0.0, 8.792485], [0.0, 2.072341, 10.58497], [-1.7947, 5.180853, 7.0], [-1.7947, 3.108512, 8.792485], [-1.7947, 5.180853, 10.58497], [3.5894, 2.072341, 7.0], [3.5894, 0.0, 8.792485], [3.5894, 2.072341, 10.58497], [1.7947, 5.180853, 7.0], [1.7947, 3.108512, 8.792485], [1.7947, 5.180853, 10.58497]]}, "relaxed": {"symbols": ["Te", "Mo", "Te", "Te", "Mo", "Te", "Te", "W", "Te", "Te", "W", "Te"], "cell": [[7.086138, -5.8e-05, 0.0], [-3.543119, 6.136863, 0.0], [0.0, 0.0, 17.595592]], "positions": [[-0.000896, 2.045103, 7.0], [0.002971, 0.001715, 8.797796], [-0.000896, 2.045103, 10.595592], [-1.772456, 5.113535, 7.0], [-1.768588, 3.070147, 8.797796], [-1.772456, 5.113535, 10.595592], [3.544124, 2.046201, 7.002349], [-0.003405, 6.134897, 8.797796], [3.544124, 2.046201, 10.593243], [1.772564, 5.114632, 7.002349], [1.768154, 3.066465, 8.797796], [1.772564, 5.114632, 10.593243]]}}, "second": {"name": "MoTeSe", "formula": "MoTeSe", "structure_type": "trigonal prisms, like MoS₂", "edges_against_the_facing_vacuum_eV": {"r2SCAN": {"valence": -5.721, "conduction": -4.343}, "HSE06": {"valence": -5.924, "conduction": -4.208}, "HSE06_with_spin_orbit_shift": {"valence": -5.808, "conduction": -4.215}}, "edges_in_this_cell's_zone": ["K", "K"], "gap_eV": 1.592, "least_direct_gap_eV": 1.592, "vacuum_rise_from_far_to_facing_side_eV": 0.82, "before_relaxing": {"symbols": ["Se", "Mo", "Te"], "cell": [[3.3536, 0.0, 0.0], [-1.6768, 2.904303, 0.0], [0.0, 0.0, 17.613473]], "positions": [[-0.0, 1.936202, 7.0], [0.0, 0.0, 8.674731], [-0.0, 1.936202, 10.613473]]}, "relaxed": {"symbols": ["Se", "Mo", "Te"], "cell": [[3.423682, 0.0, 0.0], [-1.711841, 2.964995, 0.0], [0.0, 0.0, 17.458476]], "positions": [[-0.0, 1.976664, 7.0], [-0.0, 0.0, 8.606471], [-0.0, 1.976664, 10.458476]]}}, "alignment": "type II, with electrons in MoTeSe and holes in Mo₀.₅W₀.₅Te₂, 0.82 eV apart", "barriers_from_first_into_second_eV": {"electron": -0.468, "hole": 0.774}, "stack": {"principal_strains": [[0.0029, 0.0029], [-0.0029, -0.0029]], "spacing_A": 3.673, "rigid_binding_meV_per_A2": 17.54, "rise_of_second_sheet_by_the_dipole_eV": 0.117, "before_relaxing": {"symbols": ["Te", "Mo", "Te", "Te", "Mo", "Te", "Te", "W", "Te", "Te", "W", "Te", "Te", "Mo", "Te", "Te", "Mo", "Te", "Te", "W", "Te", "Te", "W", "Te", "Te", "Mo", "Te", "Te", "Mo", "Te", "Te", "W", "Te", "Te", "W", "Te", "Se", "Mo", "Te", "Se", "Mo", "Te", "Se", "Mo", "Te", "Se", "Mo", "Te", "Se", "Mo", "Te", "Se", "Mo", "Te", "Se", "Mo", "Te", "Se", "Mo", "Te", "Se", "Mo", "Te", "Se", "Mo", "Te", "Se", "Mo", "Te", "Se", "Mo", "Te", "Se", "Mo", "Te"], "cell": [[12.309015, 0.0, 0.0], [-6.154421, 10.659868, 0.0], [0.0, 0.0, 24.483068]], "positions": [[2.05105, 7.107461, 7.0], [0.001777, 7.103599, 8.797796], [2.05105, 7.107461, 10.595592], [5.128319, 8.884106, 7.0], [3.079046, 8.880243, 8.797796], [5.128319, 8.884106, 10.595592], [2.052152, 3.552215, 7.002349], [6.152622, 7.109944, 8.797796], [2.052152, 3.552215, 10.593243], [5.129419, 5.32886, 7.002349], [3.075354, 5.333299, 8.797796], [5.129419, 5.32886, 10.593243], [2.050993, 0.000882, 7.0], [-6.152702, 10.656889, 8.797796], [2.050993, 0.000882, 10.595592], [5.128261, 1.777527, 7.0], [3.078989, 1.773665, 8.797796], [5.128261, 1.777527, 10.595592], [-4.102327, 7.105504, 7.002349], [6.152565, 0.003365, 8.797796], [-4.102327, 7.105504, 10.593243], [-1.02506, 8.882149, 7.002349], [-3.079125, 8.886589, 8.797796], [-1.02506, 8.882149, 10.593243], [8.205529, 3.554171, 7.0], [6.156256, 3.55031, 8.797796], [8.205529, 3.554171, 10.595592], [-1.026218, 5.330817, 7.0], [-3.07549, 5.326954, 8.797796], [-1.026218, 5.330817, 10.595592], [2.052209, 10.658794, 7.002349], [-0.001914, 3.556654, 8.797796], [2.052209, 10.658794, 10.593243], [-1.025117, 1.77557, 7.002349], [9.229833, 1.78001, 8.797796], [-1.025117, 1.77557, 10.593243], [6.937975, 5.636598, 14.024592], [7.411414, 7.549909, 15.631063], [6.937975, 5.636598, 17.483068], [7.884796, 2.356639, 14.024592], [8.358235, 4.269949, 15.631063], [7.884796, 2.356639, 17.483068], [2.677195, 9.736548, 14.024592], [9.305056, 0.98999, 15.631063], [2.677195, 9.736548, 17.483068], [3.624016, 6.456588, 14.024592], [4.097455, 8.369899, 15.631063], [3.624016, 6.456588, 17.483068], [4.570837, 3.176629, 14.024592], [5.044276, 5.089939, 15.631063], [4.570837, 3.176629, 17.483068], [-0.636764, 10.556538, 14.024592], [5.991097, 1.80998, 15.631063], [-0.636764, 10.556538, 17.483068], [0.310057, 7.276578, 14.024592], [0.783496, 9.189889, 15.631063], [0.310057, 7.276578, 17.483068], [1.256878, 3.996619, 14.024592], [1.730317, 5.909929, 15.631063], [1.256878, 3.996619, 17.483068], [2.203699, 0.716659, 14.024592], [2.677138, 2.62997, 15.631063], [2.203699, 0.716659, 17.483068], [-3.003902, 8.096568, 14.024592], [-2.530462, 10.009878, 15.631063], [-3.003902, 8.096568, 17.483068], [-2.057081, 4.816609, 14.024592], [-1.583642, 6.729919, 15.631063], [-2.057081, 4.816609, 17.483068], [11.198755, 1.536649, 14.024592], [-0.636821, 3.449959, 15.631063], [11.198755, 1.536649, 17.483068], [5.991154, 8.916558, 14.024592], [0.31, 0.17, 15.631063], [5.991154, 8.916558, 17.483068]]}, "relaxed": {"symbols": ["Te", "Mo", "Te", "Te", "Mo", "Te", "Te", "W", "Te", "Te", "W", "Te", "Te", "Mo", "Te", "Te", "Mo", "Te", "Te", "W", "Te", "Te", "W", "Te", "Te", "Mo", "Te", "Te", "Mo", "Te", "Te", "W", "Te", "Te", "W", "Te", "Se", "Mo", "Te", "Se", "Mo", "Te", "Se", "Mo", "Te", "Se", "Mo", "Te", "Se", "Mo", "Te", "Se", "Mo", "Te", "Se", "Mo", "Te", "Se", "Mo", "Te", "Se", "Mo", "Te", "Se", "Mo", "Te", "Se", "Mo", "Te", "Se", "Mo", "Te", "Se", "Mo", "Te"], "cell": [[12.309015, 0.0, 0.0], [-6.154421, 10.659868, 0.0], [0.0, 0.0, 24.729697]], "positions": [[2.051064, 7.107682, 7.000619], [0.003174, 7.103979, 8.793966], [2.049803, 7.108618, 10.593724], [5.12784, 8.88389, 7.00024], [3.076732, 8.880066, 8.793714], [5.120574, 8.883722, 10.586567], [2.052838, 3.551776, 7.003133], [6.151523, 7.109172, 8.795381], [2.057559, 3.548468, 10.584117], [5.129849, 5.328492, 7.004094], [3.076248, 5.334152, 8.794949], [5.128842, 5.327964, 10.592328], [2.05097, 0.000822, 7.0], [6.155848, 10.654718, 8.79191], [2.050419, -0.006072, 10.584764], [5.128184, 1.778108, 7.000801], [3.081065, 1.771111, 8.793734], [5.12973, 1.774434, 10.593391], [8.206396, 7.104967, 7.003694], [6.151243, 0.00292, 8.79389], [8.205084, 7.104854, 10.590058], [-1.025015, 8.881655, 7.003339], [-3.078558, 8.884281, 8.793541], [-1.025158, 8.880108, 10.591365], [8.204969, 3.554751, 7.000686], [6.15653, 3.549871, 8.796524], [8.207246, 3.559211, 10.591564], [-1.026187, 5.331244, 7.000279], [-3.074177, 5.327421, 8.794985], [-1.020423, 5.334419, 10.590188], [2.052278, 10.658827, 7.003126], [3.7e-05, 3.558999, 8.792319], [2.048667, 10.662972, 10.586789], [11.283946, 1.775583, 7.002482], [9.227743, 1.782252, 8.79289], [11.284849, 1.778942, 10.57653], [6.938391, 5.635566, 14.256292], [7.41414, 7.548647, 15.87238], [6.938113, 5.636345, 17.727681], [7.88257, 2.352309, 14.259778], [8.356303, 4.268354, 15.871803], [7.88432, 2.356709, 17.727957], [2.680911, 9.731277, 14.262389], [9.303204, 0.987733, 15.874166], [2.676801, 9.736253, 17.728167], [3.625755, 6.456258, 14.257548], [4.099347, 8.368626, 15.872633], [3.6239, 6.456864, 17.72778], [4.569525, 3.180763, 14.258031], [5.044709, 5.090802, 15.871507], [4.57053, 3.177051, 17.727879], [-0.635343, 10.558772, 14.256661], [5.989569, 1.810178, 15.871153], [-0.636784, 10.556306, 17.726998], [0.308511, 7.275906, 14.256314], [0.783177, 9.189149, 15.869944], [0.309754, 7.276687, 17.727418], [1.251489, 4.000224, 14.265503], [1.729924, 5.912038, 15.871424], [1.256585, 3.997298, 17.728543], [2.205727, 0.723543, 14.269272], [2.677011, 2.633451, 15.873965], [2.204231, 0.717027, 17.729371], [-3.002358, 8.099332, 14.257935], [-2.528915, 10.010774, 15.871668], [-3.00323, 8.096726, 17.727485], [-2.06318, 4.813922, 14.261135], [-1.584036, 6.729826, 15.870166], [-2.057569, 4.816748, 17.727878], [11.197482, 1.533554, 14.27366], [-0.639081, 3.450721, 15.874544], [11.198691, 1.536535, 17.729697], [5.998138, 8.915456, 14.266169], [0.311832, 0.169852, 15.875965], [5.991614, 8.916442, 17.728704]]}}, "run_times": ["r²SCAN+rVV10 relaxation of a free sheet in VASP, on 5×5 k-points (12 atoms): 1,898 s on 16 vCPUs (Intel Xeon).", "r²SCAN and HSE06 bands of a free sheet in VASP, on 6×6 k-points (12 atoms): 557 s on 60 vCPUs (Intel Xeon).", "r²SCAN bands of a free sheet with spin–orbit coupling in VASP, on 6×6 k-points (12 atoms): 683 s on 60 vCPUs (Intel Xeon).", "r²SCAN+rVV10 relaxation of a free sheet in VASP, on 9×9 k-points (3 atoms): 276 s on 16 vCPUs (Intel Xeon).", "r²SCAN and HSE06 bands of a free sheet in VASP, on 18×18 k-points (3 atoms): 312 s on 16 vCPUs (Intel Xeon).", "r²SCAN bands of a free sheet with spin–orbit coupling in VASP, on 36×36 k-points (3 atoms): 416 s on 16 vCPUs (Intel Xeon).", "r²SCAN+rVV10 search for the stack's spacing in VASP, on 2×2 k-points (75 atoms): 1,596 s on 60 vCPUs (AMD EPYC).", "r²SCAN+rVV10 relaxation of the stack in VASP, on 2×2 k-points (75 atoms): 1,432 s on 60 vCPUs (AMD EPYC).", "r²SCAN+rVV10 energy and dipole of the stack in VASP, on 2×2 k-points (75 atoms): 1,035 s on 60 vCPUs (AMD EPYC).", "r²SCAN+rVV10 energy and dipole of the stack's lower sheet in VASP, on 2×2 k-points (36 atoms): 420 s on 60 vCPUs (AMD EPYC).", "r²SCAN+rVV10 energy and dipole of the stack's upper sheet in VASP, on 2×2 k-points (39 atoms): 3,966 s on 60 vCPUs (AMD EPYC)."]}